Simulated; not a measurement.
{"formula": "Hf2ZrAu4Sn4", "space_group": "I-42m", "property": "relaxed structure and formation energy", "method": {"name": "r²SCAN", "program": "our DFT code", "known_error": "On alloys and other crystals with few anions or none in our tests, it missed measured formation enthalpies by 0.05 eV per atom and volumes by 1.5% on average. Its competing phases and elements may have used any of our builds. Put on one zero, their energies agreed within 0.13 meV per atom in nine of ten, but about one magnetic run in fifty ended in another state."}, "notes": ["A learned potential took the relaxation's first steps, and DFT finished it. No distortion of lower symmetry was looked for, except any that an order of spins or orbitals brings, so the crystal may be unstable against one.", "The values with spin–orbit coupling rest on a further run, with no atom moved. All the others leave it out. In our tests on six compounds, our DFT code and VASP differed by 0.01 eV per atom on average in the coupling's effect on the formation energy.", "The hull is built from a list of measured and predicted phases of these elements, in the same method. Most of those were relaxed by a learned potential and then loosely by DFT, which in a few left the potential's cell as it was.", "In our tests the cohesive energies of 22 transition metals missed by 0.4 eV per atom on average, and a compound carries its elements' errors in proportion.", "A label such as Sn1 counts that element's sites, in the structure's order.", "Our list of phases has no other structure of this formula, so none was compared.", "In an intermetallic compound, boride, carbide or silicide of a transition metal, the gap in r²SCAN can be too wide as well as too narrow."], "caution": "Some of these results are doubtful; see the notes after them.", "structure": {"cell": {"a": 6.439, "c": 12.78}, "sites": [["Hf", "4d", 0, 0.5, 0.25], ["Zr", "2a", 0, 0, 0], ["Au", "8i", 0.2393, 0.2393, 0.129], ["Sn", "4c", 0, 0.5, 0], ["Sn", "4e", 0, 0, 0.2655]], "relaxed_in": "r²SCAN", "before_relaxation": {"source": "a calculated one from the Open Quantum Materials Database", "space_group": "I-42m", "cell": {"a": 6.47, "c": 12.885}, "sites": [["Hf", "4d", 0, 0.5, 0.25], ["Zr", "2a", 0, 0, 0], ["Au", "8i", 0.2417, 0.2417, 0.1289], ["Sn", "4c", 0, 0.5, 0], ["Sn", "4e", 0, 0, 0.2629]]}}, "values": {"formation_energy_eV_per_atom": -0.457, "energy_above_hull_meV_per_atom": 2, "cohesive_energy_eV_per_atom": 4.56, "band_gap_eV": 0.52, "gap_is_direct": false, "least_direct_gap_eV": 1.0, "density_g_per_cm3": 10.72, "volume_Å3_per_atom": 24.09, "magnetic_order": "none", "formation_energy_with_spin_orbit_eV_per_atom": -0.495, "band_gap_with_spin_orbit_eV": 0.55, "least_direct_gap_with_spin_orbit_eV": 0.89, "dimensions_of_bonding": 3, "is_polar": false, "nearest_neighbours_Å": {"Au–Sn": 2.73, "Zr–Au": 2.73, "Hf–Au": 2.75}, "neighbours": {"Hf": "4 Au at 2.75 Å and 6 Sn (2 at 3.19 and 4 at 3.23 Å)", "Zr": "4 Au at 2.73 Å and 6 Sn (4 at 3.22 and 2 at 3.39 Å)", "Au": "4 Sn (1 at 2.73, 1 at 2.79 and 2 at 2.81 Å), 1 Zr at 2.73 Å and 2 Hf at 2.75 Å", "Sn1": "4 Au at 2.81 Å, 2 Hf at 3.19 Å and 2 Zr at 3.22 Å", "Sn2": "4 Au (2 at 2.73 and 2 at 2.79 Å), 4 Hf at 3.23 Å and 1 Zr at 3.39 Å"}, "lowest_mixture_of_other_formulas": [{"formula": "Hf3Au4Sn4", "space_group": "I-42m", "share_of_atoms": 0.667, "formation_energy_eV_per_atom": -0.431, "structure_is_from": "OQMD"}, {"formula": "Zr3Au4Sn4", "space_group": "I-42m", "share_of_atoms": 0.333, "formation_energy_eV_per_atom": -0.515, "structure_is_from": "OQMD"}], "energy_above_that_mixture_meV_per_atom": 2}, "notes_on_the_results": {"notes": ["With a gap as narrow as this crystal's, r²SCAN can put the wrong valley lowest, as it does in Ge.", "The formation energy is relative to hcp Hf, ω-Zr (lower in r²SCAN than its usual form), fcc Au and grey Sn.", "No moments survive from a start with parallel spins.", "The band gap is indirect, from the zone-boundary point k = (0.5, 0.5, 0) to the zone-boundary point k = (0, 0, 1). The least direct gap lies at Γ. Here k is in the reciprocal axes of the conventional cell."]}, "run_times": {"relaxation_and_ground_state": ["The learned potential PET-MAD, first guess at the structure, which DFT may not use (11 atoms): 14 s on 4 vCPUs (Intel Xeon).", "Our DFT code, r²SCAN single point, 4 runs (11 atoms): from 11 s (75 k-points) to 18 s (32 k-points, spin-polarised) on 4 vCPUs (AMD EPYC), summing to 58 s.", "Our DFT code, r²SCAN relaxation (11 atoms, 75 k-points, 5 steps): 22 s on 4 vCPUs (AMD EPYC).", "Our DFT code, r²SCAN single point with band energies, 2 runs (11 atoms, 5×5×5 k-mesh): 18 s (bands at 10 k-points) and 35 s (bands at 63 k-points) on 4 vCPUs (AMD EPYC).", "Our DFT code, r²SCAN+SOC single point with band energies (11 atoms, 75 k-points, bands at 9 k-points): 21 s on 16 vCPUs (AMD EPYC).", "Together these used 15 vCPU-minutes."]}}